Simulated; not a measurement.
{"formula": "Cu2FeGeS4", "space_group": "Pmn2_1", "property": "band gap", "method": {"name": "HSE06, without phonons or spin–orbit coupling", "program": "dft", "known_error": "In our tests on 44 magnetic insulators of 3d metals, HSE06 missed the measured gap, mostly an edge of absorption, by 0.7 eV on average, and was usually too wide."}, "notes": ["Whether the gap is direct is judged in the zone of the magnetic cell, which is twice as large as the crystal's primitive cell and folds its bands.", "HSE06 can open a false gap in a magnetic chalcogenide, pnictide or intermetallic compound of V, Cr, Fe, Co or Ni that is really a metal, or make a real gap far too wide: in one of our tests three times the measured one.", "The remaining notes are on the crystal's structure and ground state.", "r²SCAN can choose the wrong magnetic order, or give one to a crystal that really has none."], "values": {"band_gap_eV": 2.08, "gap_type": "direct", "least_direct_gap_eV": 2.08}, "structure": {"cell": {"a": 7.473, "b": 6.416, "c": 6.164}, "sites": [["Cu", "4b", 0.2492, 0.1719, 0], ["Fe", "2a", 0, 0.3385, 0.4906], ["Ge", "2a", 0, 0.6688, 0.993], ["S", "2a", 0, 0.3386, 0.8689], ["S", "2a", 0, 0.6736, 0.3602], ["S", "4b", 0.2541, 0.1636, 0.37]], "relaxed_in": "r²SCAN", "starting_structure": "a calculated one from the Open Quantum Materials Database"}, "ground_state": {"method": "r²SCAN", "program": "dft", "energy_above_hull_meV_per_atom": 9, "band_gap_eV": 0.87, "magnetic_order": "antiferromagnetic"}, "notes_on_the_results": {"notes": ["The remaining notes are on the crystal's structure and ground state.", "The crystal lies 9 meV per atom above another structure of this formula, a measured one (COD 9012061) in space group I-42m."]}, "run_times": {"this_property": ["HSE06 single point with band energies (32 atoms, 16 k-points, bands at 5 k-points, spin-polarised): 2.5 min on 32 vCPUs (Intel Xeon)."]}}